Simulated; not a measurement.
{"formula": "Cd3Mn5Cl16", "space_group": "Cm", "property": "orbital make-up of the electronic states", "method": {"name": "r²SCAN+U (U = 1.7 eV on Mn), with Löwdin's projections of the states", "program": "our DFT code", "known_error": "In our tests on eleven compounds of Cr to Ni, VASP's U, which acts on other orbitals than our DFT code's, gave the d states 1 to 9 points more of the valence edge, in one made the lowest empty state another band's, and moved the d states' centre up by up to 0.4 eV and the anion's p down by up to 0.6 in the five where those were compared, while another choice of orbitals often changes a share by 10 to 60% of itself."}, "notes": ["Our DFT code projects the states on free atoms' orbitals, made orthogonal by Löwdin's method, and our own script averages over energy, so counts and shares are approximate.", "A shell's centre is the mean energy of the middle 80% of its filled states, over all its element's atoms, and its marks are the means around their 10% and 90% points. Its count includes its share of the bonds, so a formally empty shell has one too.", "In our tests against measurement (in arXiv:1505.05245 and arXiv:2007.11150), r²SCAN put the d states of Zn and Cd 1.6 to 3.2 eV too high.", "Energies are from the valence-band top, and states are counted down to −12 eV, or −17 for Cd 4d and Cl 3p. A shell may have gaps between its marks, so its centre is a mean and needn't be a level. Weight in a distant band can pull a mark far out, and the centre too.", "The U lowers the filled states of the shell that it acts on and raises the empty ones, so these figures depend on its size.", "The shares of the highest filled and the lowest empty state are means over any states that are degenerate with them. Those within 0.3 eV can differ, since a flatter band nearby can outweigh that state.", "The remaining notes are on the crystal's structure and ground state.", "In our tests on five chlorides and bromides, the gap in r²SCAN with a U was up to 1.5 eV too narrow.", "r²SCAN+U can choose the wrong magnetic order, or give one to a crystal that really has none."], "caution": "Some of these results are doubtful; see the notes after them.", "structure": {"cell": {"a": 13.087, "b": 7.537, "c": 11.809, "beta": 90.5}, "sites": [["Cd", "2a", 0, 0, 0], ["Cd", "4b", 0.0844, 0.2526, 0.5001], ["Mn", "2a", 0.3373, 0, 0.5014], ["Mn", "2a", 0.4998, 0, 0.7675], ["Mn", "2a", 0.8332, 0, 0.2648], ["Mn", "4b", 0.2528, 0.2526, 0.0004], ["Cl", "2a", 0.0012, 0, 0.3762], ["Cl", "2a", 0.1735, 0, 0.1129], ["Cl", "2a", 0.1738, 0, 0.616], ["Cl", "2a", 0.3354, 0, 0.8852], ["Cl", "2a", 0.4958, 0, 0.3781], ["Cl", "2a", 0.6564, 0, 0.6358], ["Cl", "2a", 0.6809, 0, 0.1276], ["Cl", "2a", 0.8294, 0, 0.8809], ["Cl", "4b", 0.0876, 0.2532, 0.8811], ["Cl", "4b", 0.2553, 0.2493, 0.3818], ["Cl", "4b", 0.4086, 0.2653, 0.131], ["Cl", "4b", 0.4211, 0.2294, 0.6322]], "relaxed_in": "r²SCAN+U (U = 1.7 eV on Mn)", "starting_structure": "a calculated one from the Alexandria database"}, "values": {"filled_shells": {"Cd 4d": {"electrons_per_atom": 10.0, "centre_eV": -7.16, "lower_mark_eV": -7.3, "upper_mark_eV": -6.6}, "Mn 3d": {"electrons_per_atom": 5.2, "centre_eV": -2.7, "lower_mark_eV": -4.0, "upper_mark_eV": -0.6}, "Cl 3p": {"electrons_per_atom": 5.6, "centre_eV": -2.22, "lower_mark_eV": -4.0, "upper_mark_eV": -0.8}}, "shares_within_0.3_eV_of_the_valence_band_top_percent": {"Cl 3p": 66, "Mn 3d": 32, "the rest": 1}, "shares_within_0.3_eV_of_the_conduction_band_bottom_percent": {"Mn 3d": 15, "Cl 3p": 13, "the rest": 72}, "shares_of_the_highest_filled_state_percent": {"Cl 3p": 67, "Mn 3d": 32}, "shares_of_the_lowest_empty_state_percent": {"Cl 3p": 12, "Mn 3d": 9, "the rest": 79}, "other_spins_edge_below_the_valence_band_top_eV": 0.09, "other_spins_edge_above_the_conduction_band_bottom_eV": 0.04, "top_and_bottom_have_opposite_spins": false}, "ground_state": {"method": "r²SCAN+U", "program": "our DFT code", "energy_above_hull_meV_per_atom": 10, "magnetic_order": "ferrimagnetic"}, "notes_on_the_results": {"notes": ["The rest of the states lies in shells that aren't named, such as most elements' outer s, or in no orbital, as between the atoms. At the conduction-band bottom it is so large that the named shells are a poor description. Most metals' empty p shells aren't projected on, so their neighbours' counts and shares take in part of that weight."]}, "run_times": {"this_property": ["Our DFT code, r²SCAN+U single point with density of states (24 atoms, 48 k-points, 405-point k-mesh for the density of states, spin-polarised): 7.7 min on 16 vCPUs (Intel Xeon)."]}}